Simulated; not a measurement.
{"formula": "La6PdIn2", "space_group": "P-62m", "property": "magnetic ground state among collinear orders", "method": {"name": "r²SCAN", "program": "dft", "known_error": "On metals with no moment on V to Ni or in an f shell in our tests, it told rightly whether a magnet has a net moment or is an antiferromagnet in 4 of 7, gave moments to 7 of 18 that have no magnetic order, and made weak magnets' moments several times too large. Its competing phases and elements may have used any of our builds. Put on one zero, their energies agreed within 0.13 meV per atom in nine of ten, but about one magnetic run in fifty ended in another state."}, "notes": ["The moments are spins alone, and a site's is that within a sphere whose radius is about 0.4 of its atom's shortest bond.", "A label such as La1 counts that element's sites, in the structure's order.", "The polarisation is averaged over about 0.1 eV.", "r²SCAN can give a metal moments that are too large, or that the real one lacks, and can choose the wrong order."], "caution": "Some of these results are doubtful; see the notes after them.", "structure": {"cell": {"a": 9.2, "c": 3.984}, "sites": [["La", "3f", 0.4052, 0, 0], ["La", "3g", 0.7559, 0, 0.5], ["Pd", "1a", 0, 0, 0], ["In", "2d", "1/3", "2/3", 0.5]], "relaxed_in": "r²SCAN", "starting_structure": "a calculated one from the Alexandria database"}, "values": {"magnetic_order": "ferromagnetic", "kind_of_order_is_decided_in_this_method": false, "net_moment_μB_per_formula_unit": 1.23, "magnetisation_T": 0.049, "site_moments_μB": {"La1": [0.21, -0.08], "La2": [0.16, 0.02], "In": -0.05}, "spin_polarisation_at_fermi_level_percent": 27, "list_of_orders": [{"order": "parallel spins", "energy_meV_per_magnetic_atom": -3.2}, {"order": "parallel spins (0.2 μB on La)", "energy_meV_per_magnetic_atom": 0}, {"order": "no moments", "energy_meV_per_magnetic_atom": 40}]}, "ground_state": {"method": "r²SCAN", "program": "dft", "energy_above_hull_meV_per_atom": 26}, "notes_on_the_results": {"notes": ["A rougher run with slight opposed spins ended close enough in energy to parallel spins that those may not be the lowest, so the kind of order isn't decided.", "By their coarse meshes of k-points, the list's energies can be several meV off.", "This is the lowest state found from seven collinear starts. The list's distances and energies, per magnetic atom, are from rougher runs with fewer k-points, on the structure relaxed from parallel spins. With the two compared states relaxed and with the full k-points, the best other state lies 43 meV per magnetic atom higher. One rougher run, whose opposed spins are slight within the atomic spheres, ended 14.6 meV per magnetic atom above parallel spins, and isn't counted among the other states. So parallel spins may lead by less or not at all. The atoms that count as magnetic here are half of the La.", "In its magnetic order, a distortion shifts atoms by up to 0.04 Å, which is averaged out in the structure that is given."]}}